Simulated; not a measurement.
{"formula": "ZrMo2O8", "space_group": "C2/m", "property": "point defect", "of": {"defect": "interstitial H"}, "method": {"name": "HSE06 supercell at one k-point, with the atoms relaxed from where r²SCAN+rVV10 left them after a search in PBEsol, and corrected for its size, with r²SCAN+rVV10's changes of energy in a larger supercell of 132 atoms", "program": "VASP 6.6.1, with our DFT code for the band gap and the permittivities, and pydefect 0.10.1 for the correction", "known_error": "This sort of defect wasn't checked systematically, but donors' levels deeper than 0.1 eV were 0.3 eV from measured ones on average, and anion vacancies' 0.5 eV; those tests had no larger supercell and no relaxation in the hybrid."}, "notes": ["Charges from +1 to −1 were calculated, in a supercell of 66 atoms whose images lie 9.7 Å apart. There, at one mean-value k-point, away from Γ, VASP relaxed 24 defect structures with PBEsol, and then, with r²SCAN+rVV10, the best at each charge that the defect held. A relaxation stops, often at its first step in the second functional, once it is predicted to gain under 4 meV more in the first or 8 meV in the second, and that gain is counted. One that runs out of steps may have up to 50 meV left. The size correction (after Kumagai and Oba) uses a static permittivity of 10 to 24 by axis.", "Each charge's spin was chosen in PBEsol, at a k-point that splits degenerate levels, so a higher one may be the true one. Only its likeliest places were calculated, so a lower one may have been missed. Only the nearest neighbours are listed, so longer bonds may be left out.", "In such a compound of Mo, HSE06's gap may be too wide as well as too narrow, and the levels' depths err with it.", "The remaining notes are on the crystal's structure and ground state.", "In a wide-gap oxide of Ti, V, Nb, Ta, Mo or W, the gap in r²SCAN+rVV10 is typically 0 to 15% below the measured edge of absorption, by our tests."], "caution": "Some of these results are doubtful; see the notes after them.", "values": {"host_band_gap_eV": 4.43, "stable_charges": [1, 0, -1], "further_charges_may_be_stable": true, "transition_levels": [{"charges": "+1/0", "above_valence_band_eV": 3.6, "below_conduction_band_eV": 0.83}, {"charges": "0/-1", "above_valence_band_eV": 4.16, "below_conduction_band_eV": 0.27}], "capture_of_a_carrier": {"charge_before": 0, "captures": "hole", "zero_phonon_line_eV": 3.6, "relaxation_energy_eV": 1.26, "mean_phonon_energy_meV": 90, "huang_rhys_factor": 14.0, "classical_barrier_to_nonradiative_capture_eV": 1.09, "emission_peak_if_radiative_eV": 2.34, "emission_width_at_300_K_eV": 0.82}}, "structure": {"cell": {"a": 9.713, "b": 6.024, "c": 5.383, "beta": 94.35}, "sites": [["Zr", "2a", 0, 0, 0], ["Mo", "4i", 0.3452, 0, 0.3172], ["O", "4i", 0.1612, 0, 0.284], ["O", "4i", 0.3882, 0, 0.6325], ["O", "8j", 0.107, 0.2446, 0.8243]], "relaxed_in": "r²SCAN+rVV10", "starting_structure": "a calculated one from the Materials Project"}, "ground_state": {"method": "r²SCAN+rVV10", "program": "our DFT code", "energy_above_hull_meV_per_atom": 26, "magnetic_order": "none"}, "notes_on_the_results": {"notes": ["VASP then relaxed the perfect cell and four of the defect's structures in HSE06, on the same lattice but without dispersion forces. The perfect cell's atoms moved by up to 0.05 Å, which gained 0.39 eV, and the defect's structures were given the same moves beforehand. The valence-band top is the perfect cell's highest level, moved by r²SCAN's step from its k-point to the true top. The gap of 4.43 eV is HSE06's by our DFT code on r²SCAN's structure, plus the 0.14 eV by which relaxing widened it at the cell's k-point.", "With r²SCAN+rVV10, VASP also relaxed the states that are stable or nearly so in a larger supercell, of 132 atoms whose images lie 12.3 Å apart, and corrected them likewise. That changed their energies by +0.01 eV at +1 and −0.01 eV at 0. HSE06 wasn't run in that cell, and its energies at those charges are given the same changes.", "As the Fermi level rises through the gap, the defect's charge goes from +1 to 0, then −1. (+1/0) lies 3.60 eV above the valence-band top and 0.83 eV below the conduction-band bottom. (0/−1) lies 4.16 eV above the valence-band top and 0.27 eV below the conduction-band bottom.", "Counting from the valence-band top, the study from r²SCAN+rVV10's energies, in HSE06's gap of 4.29 eV on r²SCAN's structure, has (+1/0) at 3.13 eV. That study's energy at a charge of 0 isn't plain r²SCAN's, whose self-interaction tends to spread a carrier. The trapped electron's energy is taken from its orbital, as calculated in the same structure without that carrier.", "At a charge of +1, it has 1 O at 1.00 Å. At a charge of 0, with one unpaired electron and 82% of the atoms' spin on one Mo, it has 1 O at 0.99 Å. At a charge of −1, with two unpaired electrons and 81% of the atoms' spin on two Mo, it has 1 O at 0.98 Å.", "The defect's own relaxation in HSE06 gained 0.04 eV at +1, 0.06 eV at 0 and 0.37 eV at −1. With self-interaction taken out, the study in r²SCAN traps an electron 1.16 eV from the conduction-band bottom, at a charge of 0. Methods can differ by half an eV or more on such a carrier, even on one structure.", "From H₂ gas at 1000 K and 1 bar, whatever else that would form, H⁺ costs −2.73 eV with the Fermi level at the valence-band top.", "At a charge of 0 the defect can capture a hole from the valence-band top, which frees 3.60 eV. The atoms then move, by 3.1 amu^½ Å in mass-weighted distance, and give 1.26 eV to phonons, so the emission peaks at 2.34 eV. Of that relaxation, 0.34 eV is the correction for the cell's size, mostly for the ions' polarisation beyond it. The motion and its forces are only those within the cell. By the forces that set off that motion, the phonons' mean energy is 90 meV, and so the Huang–Rhys factor is 14. That makes the band 0.79 eV wide at half its height in the cold, and 0.82 eV at 300 K. The two states' parabolas cross 1.1 eV up, which is the classical barrier to capture without light. Any error in HSE06's gap passes into these energies. Stiff modes rule the phonons' mean energy, so the Huang–Rhys factor is a lower bound. In our one test, HSE06 put the emission of C in GaN 0.6 eV too low.", "No starting structure put a second electron into the first one's distortion, so a state with two may lie lower than any here, which would deepen its level or add one.", "The remaining notes are on the crystal's structure and ground state.", "The crystal's relaxation moved far from the starting structure.", "The crystal lies 26 meV per atom above another structure of this formula, a measured one (COD 1540280) in space group C2/c."]}, "run_times": {"this_property": ["Our DFT code, r²SCAN single point, 2 runs (11 atoms): 8 s (72 k-points) and 14 s (240 k-points) on 4 vCPUs (AMD EPYC).", "Our DFT code, r²SCAN single point with band energies (11 atoms, 72 k-points, bands at 123 k-points): 7 s on 16 vCPUs (AMD EPYC).", "Our DFT code, r²SCAN single point with band energies, 2 runs (11 atoms): 8 s (135 k-points, bands at 4 k-points) and 9 s (72 k-points, bands at 19 k-points) on 4 vCPUs (AMD EPYC).", "Our DFT code, HSE06 single point with band energies (11 atoms, 36 k-points, bands at 5 k-points): 49 s on 16 vCPUs (AMD EPYC).", "Our DFT code, r²SCAN DFPT Γ-point phonons, permittivity and Born charges with their ground state (11 atoms, 72 k-points, further k-points of its own for the field's response): 19 s on 16 vCPUs (AMD EPYC).", "pydefect, finite-size charge corrections, 34 runs: 2 to 5 s each on 4 vCPUs, summing to 84 s.", "Its runs, timed or not, include those on the perfect crystal, and the semilocal search for the defect's structures."]}}